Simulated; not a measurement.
{"formula": "RbKBeI4", "space_group": "P2_1/m", "property": "spin–orbit splittings at the band edges", "method": {"name": "r²SCAN with spin–orbit coupling", "program": "dft", "known_error": "In our tests on 11 semiconductors with no atom heavier than tellurium, r²SCAN's split-off energies were typically 5% under the measured ones (in Carrier and Wei, arXiv:cond-mat/0403409), while its gaps are usually too narrow, and its spin splittings have had only one test against measurement (Sakano et al., arXiv:1205.3005)."}, "notes": ["The bands, and so the gap, were made self-consistent with spin–orbit coupling, with no atom moved.", "The crystal has an inversion, which with time reversal keeps every level twofold, so no band's spins are split.", "The remaining notes are on the crystal's structure and ground state.", "The gap of a halide in r²SCAN+rVV10 is typically 25 to 35% too narrow, by our tests.", "With spin–orbit coupling a gap in r²SCAN+rVV10 is usually too narrow, so it needn't be nearer the real one than the gap without."], "structure": {"cell": {"a": 7.286, "b": 7.852, "c": 10.095, "beta": 109.93}, "sites": [["Rb", "2e", 0.1879, 0.25, 0.4096], ["K", "2e", 0.3062, 0.25, 0.9644], ["Be", "2e", 0.6888, 0.25, 0.7867], ["I", "2e", 0.8631, 0.25, 0.0405], ["I", "2e", 0.9091, 0.25, 0.6534], ["I", "4f", 0.5188, 0.5017, 0.2724]], "relaxed_in": "r²SCAN+rVV10", "starting_structure": "a calculated one from the Alexandria database"}, "values": {"r²SCAN_gap_without_the_coupling_eV": 4.62, "r²SCAN_gap_with_the_coupling_eV": 4.37, "valence_top_at": "Γ", "conduction_bottom_at": "Γ", "valence_spin_splitting_meV": 0, "valence_spin_splitting_coefficient_α_eV_Å": 0, "conduction_spin_splitting_meV": 0, "conduction_spin_splitting_coefficient_α_eV_Å": 0}, "ground_state": {"method": "r²SCAN+rVV10", "program": "dft", "energy_above_hull_meV_per_atom": 0, "magnetic_order": "none"}, "notes_on_the_results": {"notes": ["Without the coupling, neither edge is a threefold level that lies clear of the other bands, so no split-off energy is given."]}, "run_times": {"this_property": ["r²SCAN single point, 2 runs (14 atoms): 18 s (24 k-points) and 46 s (72 k-points) on 4 vCPUs (Intel Xeon).", "r²SCAN single point with band energies (14 atoms, 24 k-points, bands at 55 k-points): 20 s on 16 vCPUs (Intel Xeon).", "r²SCAN single point with band energies (14 atoms, 24 k-points, bands at 15 k-points): 25 s on 4 vCPUs (Intel Xeon).", "r²SCAN+SOC single point with band energies (14 atoms, 24 k-points, with a search for the band edges over many further k-points): 40 s on 16 vCPUs (Intel Xeon).", "Together these used 22 vCPU-minutes."]}}